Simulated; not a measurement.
{"film": "amorphous In–Si oxide (In:Si = 5:1)", "defect": "one added H", "series": "Added H atoms in amorphous In–Si oxide (In:Si = 5:1), from site to site", "method": "Plane-wave PAW DFT in our DFT code, at the one k-point (¼, ¼, ¼) and at the film's own fixed lattice. r²SCAN found the structures, with the middle of a smooth cutoff at 330 eV in the searches and then at 540 eV. HSE06, DD-PBE0 and HISS are single points at those structures, at 510 eV. DD-PBE0 has 1/ε∞ = 0.274 of exact exchange, by the film's calculated ε∞, and HISS is a double range-separated hybrid. An even number of electrons was relaxed without spin, and then tested for a lower magnetic state in r²SCAN, but in the hybrids only at saddles with a narrow gap. \"HSE06, relaxed\" is no single point, but has each structure converged again in HSE06. At each charge DFT relaxed starting structures about the site, and for a full shell that stayed there a learned potential proposed more. The lowest form at the site was taken, which needn't be the lowest in the cell. Where hops were searched, it then settled, step by step, into any lower minimum that it reaches with its electrons kept, either over less than 0.2 eV or, if that minimum is no hop away, by a way no higher than its lowest hop. Values are for the settled form unless they say otherwise. H was searched throughout one sphere, of radius 3.5 Å about an O, so its forms lie at different places. At +1 it's a hydroxyl. At −1 it was searched as H⁻ on metal, and separately as a hydroxyl beside two electrons that metals trap within 4.2 Å of the H, and a level takes the lower of those in each method unless it says otherwise. That second search mostly began by drawing two metals together as the O between them made way, or by making room for a lone pair on any Sn, Sb or Ge. It had no learned potential, hops or settling, so how fast its form arises is unknown, and charge 0 wasn't started from it. A hop moves an O or H by over 1.5 Å to another site, or changes what an H is bonded to. It keeps any trapped electrons at every minimum and saddle on its way, and in r²SCAN has a barrier back of at least 0.15 eV. Its barrier is r²SCAN's highest saddle over the start, with no zero-point energy or correction for images. Where it has several, those within 0.1 eV of that one were tested too, and some lower ones, as where its prefactor is large. Its rate adds the waiting time over any of them that lengthens the wait by a quarter or more in some method. An untested one may still be the slowest. A rate is along that one way, and counts no time in any minimum but the start. A hop's end may fall further. A single hop may be undone, so these aren't the activation energies of diffusion. Climbing-image nudged elastic bands (NEBs) ran towards the likeliest neighbouring minima. A saddle was sought at each hump, and any that converged was relaxed down both sides, until saddles, or NEBs with no hump, joined the two ends, or a few rounds had run. The lowest hops found are given, with each sort of end in turn. Rates are from harmonic transition-state theory with quantum modes and no thermal expansion, times Skodje and Truhlar's tunnelling factor for a parabolic barrier. A prefactor is one saddle's rate divided by exp(−barrier/kT), so it includes the zero-point energy, which the barrier leaves out. Every method's rate has r²SCAN's prefactor, in which any other mode within 15 cm⁻¹ of zero counts as 15. The modes are the whole cell's, at the lower cutoff. Structures and charges are r²SCAN's. A metal counts as bonded to O and to H within 2.65 and 2.45 Å for In and 2.15 and 1.95 Å for Si. A bond to O is broken or made if it passes that by 0.15 Å on both sides. Coordinates are in Å from the O, the vacant site, the H or the middle of two H.", "film's_making": "The film is modelled by 6 cubic and periodic cells of 155 atoms, with no surface and no hydrogen of their own. They're fully oxidised (In at +3, Si at +4), so no cation dopes them, and they have no carriers. A learned potential cooled each from a melt, at 30 K/ps from 1,900 to 700 K, at no pressure. Its cations began mixed at random, and cells so small can't show whether they would separate. r²SCAN relaxed the cells to zero pressure, though a cube keeps a shear stress, mostly of 1 to 2 GPa, and aged them: it put a vacancy (neutral, and +2) or a proton at each O, or a hydride beside each metal atom, relaxed, undid that and relaxed again, and kept forms that were over 0.04 eV lower with no O–O or metal–metal bond. A wider search can still find lower ones. A sputtered or ALD film isn't made so, and its structure may differ.", "known_errors": "A random sample of defects was repeated, across some tens of amorphous oxides of In or Sn with various other cations. At the same structures, 55 r²SCAN barriers differed in VASP by 0.04 eV (root mean square; 5% of their mean). Against the RPA at the same structures, 227 barriers differed by 14% of their mean in r²SCAN, 8% in HSE06, 7% in DD-PBE0 and 18% in HISS (root mean squares). On average r²SCAN's were 7% lower, and HISS's 7% higher. The following tests are of the same methods in amorphous In–Ga–Zn oxides, and not in this film. At 34 sites r²SCAN's search was repeated with twice the effort and another seed. Of their 50 lowest barriers, 37 stayed within 0.05 eV. The rest moved by a median of 24%, and three several-fold, mostly as the defect began in another form. At the full cutoff and with opposite finite differences, 12 hops' r²SCAN prefactors moved by 0.08 of a decade (root mean square; 20%), but the harmonic approximation itself wasn't tested. Converged again in cells eight times as large, in r²SCAN at the lower cutoff, 61 barriers moved by 0.10 eV (root mean square; 12% of their mean), and most where the defect rearranges the film widely. Nine more had saddles whose filled level lay over r²SCAN's conduction edge or within 0.3 eV of it, and at least four of those ionised. Even with their electrons kept at the defect, the nine fell by 25% on average (17% in HSE06 at those structures), and two by over 75%. ", "lab_check": "Nothing that this method gives for defects in this film has been checked against measurements. Against six measured amorphous oxides with Sn or Mg, HSE06's gaps were on average 31% too narrow, and HISS's and DD-PBE0's 12 and 15% off (root mean squares). What follows is of the same method in oxides of In, Ga and Zn alone. We found no measurement of single hops in a film, or of H⁻'s, so only H⁺'s long-range diffusion was tested. For H⁺ in crystalline In₂O₃, HSE06's diffusivity at 450 °C was 6 times the measured one, within our bar of 30 times, but its activation energy was 44% (0.21 eV) too high, which misses our bar of 25%. In amorphous InGaZnO₄, HSE06's diffusivity (a geometric mean of eight cells) was off from four measured ones by a factor of 12 (from the logarithms' root mean square), within the bar of 30, being about 12 times too low at 100 °C and 19 times too high at 400. Its activation energy was 54% (0.44 eV) over the slope through those four, which misses the bar of 25%, and the other methods' were 46 to 68% over. The search was widened after the first comparison, in which HSE06 had a factor of 14 and 61%. The four are from one study, by way of a later paper's figure, of films rich in H whose ratio we took to be 1:1:1, and don't lie on one line: deuterium's slope up to 200 °C is 0.89 eV, and H's from 300 °C is 1.29. In crystalline ZnO, where we set no bar as measured slopes disagree, HSE06's diffusivity at 300 °C was about 85 times two measured ones, which traps may lower. Models of films' anneals and transistors' drift that were built on like calculations have missed their tests against measurements.", "cell": {"atoms": "In50 Si10 O95", "side_Å": 12.69, "film's_density_g/cm³": 6.14}, "site": "cell 5, site 87, an O that was chosen at random, apart from its cell's others", "charges": [{"charge": "+1", "start": {"hydrogen_is": "a hydroxyl", "hydrogen": [{"nearest_O_Å": 0.991, "next_O_Å": 1.69, "between_those_O_Å": 2.6, "nearest_O's_metals": "In at 2.18 Å (5 O), In at 2.26 Å (6 O), In at 2.50 Å (6 O)", "Bader_charge_e": 0.59}]}, "search": "18 relaxations at neighbouring places, 52 NEBs and 65 saddles", "hops": [{"hop": "the proton moves to another O", "saddles_on_the_way": 2, "at_the_highest": "H turns on its O", "H_moves_Å": [3.1], "film's_change": {"furthest_move": "O by 0.52 Å", "move_over_0.5_Å": "1 O", "bonds_broken": "1 In–O", "bonds_made": "1 In–O"}, "saddle": {"its_unstable_mode_moves_most": "H", "hydrogen": [{"nearest_O_Å": 0.963, "next_O_Å": 2.27, "between_those_O_Å": 2.92, "nearest_O's_metals": "In at 2.05 Å (4 O), In at 2.12 Å (6 O)", "Bader_charge_e": 0.58}], "atoms_within_3.5_Å_of_the_moving_H_xyz": "H 0.00 0.00 0.00; O -0.07 0.22 -0.93; O 1.11 1.27 1.52; O -0.06 -1.10 2.06; Si 1.30 -0.21 2.16; In 1.72 0.92 -1.65; In -2.15 -0.60 1.36; In -1.62 -0.23 -2.31; O 2.52 -0.90 1.34; O -1.72 1.27 2.27; O -3.03 -0.84 -0.55; O -0.90 3.08 -0.41; O -1.09 -2.27 -2.09; In -0.34 2.91 1.65", "imaginary_wavenumber_cm⁻¹": 508}, "end": {"hydrogen_is": "a hydroxyl", "hydrogen": [{"nearest_O_Å": 1.019, "next_O_Å": 1.57, "between_those_O_Å": 2.58, "nearest_O's_metals": "In at 2.11 Å (4 O), In at 2.13 Å (6 O)", "Bader_charge_e": 0.63}]}, "end_over_the_start_eV": {"r²SCAN": -0.11, "HSE06": -0.22, "DD-PBE0": -0.24, "HISS": -0.35, "HSE06, relaxed": -0.26}, "barrier_eV": {"r²SCAN": 0.64, "HSE06": 0.43, "DD-PBE0": 0.39, "HISS": 0.21, "HSE06, relaxed": 0.43}, "barrier's_range_across_methods": {"eV": 0.43, "percent_of_their_mean": 103}, "zero-point_change_eV": 0.03, "other_saddles_that_slow_it": [{"over_r²SCAN's_highest_eV": {"r²SCAN": -0.34, "HSE06": -0.14, "DD-PBE0": -0.1, "HISS": 0.11}, "imaginary_wavenumber_cm⁻¹": 549, "zero-point_change_eV": -0.1, "prefactor_THz": {"100 °C": 60.0, "250 °C": 28.0, "400 °C": 18.0}}], "rates": {"100 °C": {"prefactor_THz": 3.2, "log10_of_the_rate_per_second": {"r²SCAN": 3.9, "HSE06": 6.7, "DD-PBE0": 7.2, "HISS": 9.3, "HSE06, relaxed": 6.7}, "range_in_decades": 5.4, "H's_rate_over_D's": 1.5}, "250 °C": {"prefactor_THz": 4.1, "log10_of_the_rate_per_second": {"r²SCAN": 6.5, "HSE06": 8.5, "DD-PBE0": 8.8, "HISS": 10.2, "HSE06, relaxed": 8.5}, "range_in_decades": 3.7, "H's_rate_over_D's": 1.4}, "400 °C": {"prefactor_THz": 4.8, "log10_of_the_rate_per_second": {"r²SCAN": 7.9, "HSE06": 9.5, "DD-PBE0": 9.7, "HISS": 10.7, "HSE06, relaxed": 9.5}, "range_in_decades": 2.8, "H's_rate_over_D's": 1.3}}, "notes": ["Its rates, and H's over D's (in r²SCAN), count the other saddle given too, while the barrier and the prefactor beside them are those of r²SCAN's highest alone. A height over it is from single points at both saddles, as the search left them, with spin tested only at a narrow gap. Relaxed HSE06 takes HSE06's."]}, {"hop": "the proton moves to another O", "saddles_on_the_way": 5, "H_moves_Å": [2.74], "film's_change": {"furthest_move": "In by 0.61 Å", "move_over_0.5_Å": "1 In and 1 O", "bonds_broken": "1 In–O"}, "saddle": {"its_unstable_mode_moves_most": "H", "hydrogen": [{"nearest_O_Å": 1.225, "next_O_Å": 1.27, "between_those_O_Å": 2.48, "nearest_O's_metals": "In at 2.07 Å (5 O), In at 2.12 Å (5 O)", "Bader_charge_e": 0.6}], "atoms_within_3.5_Å_of_the_moving_H_xyz": "H 0.00 0.00 0.00; O 0.19 0.90 -0.81; O -0.40 -0.71 0.98; In -1.33 1.27 1.37; O -2.40 0.81 -0.42; In 1.82 0.31 -1.94; In -2.27 -1.22 -1.02; O 2.02 -1.61 -1.15; O -0.54 -2.30 -1.65; In -1.29 1.45 -2.22; O 2.62 0.98 0.96; In 1.02 -2.07 1.94; Si 0.91 -2.81 -1.15; O -0.03 1.53 2.94", "imaginary_wavenumber_cm⁻¹": 1160}, "end": {"hydrogen_is": "a hydroxyl", "hydrogen": [{"nearest_O_Å": 0.976, "next_O_Å": 2.19, "between_those_O_Å": 3.14, "nearest_O's_metals": "In at 2.09 Å (5 O), In at 2.14 Å (5 O)", "Bader_charge_e": 0.58}]}, "end_over_the_start_eV": {"r²SCAN": 0.38, "HSE06": 0.32, "DD-PBE0": 0.31, "HISS": 0.27, "HSE06, relaxed": 0.29}, "barrier_eV": {"r²SCAN": 0.76, "HSE06": 0.79, "DD-PBE0": 0.8, "HISS": 0.85, "HSE06, relaxed": 0.8}, "barrier's_range_across_methods": {"eV": 0.09, "percent_of_their_mean": 11}, "zero-point_change_eV": -0.13, "rates": {"100 °C": {"prefactor_THz": 810.0, "log10_of_the_rate_per_second": {"r²SCAN": 4.6, "HSE06": 4.2, "DD-PBE0": 4.1, "HISS": 3.4, "HSE06, relaxed": 4.2}, "range_in_decades": 1.2, "H's_rate_over_D's": 6.3}, "250 °C": {"prefactor_THz": 170.0, "log10_of_the_rate_per_second": {"r²SCAN": 6.9, "HSE06": 6.6, "DD-PBE0": 6.5, "HISS": 6.1, "HSE06, relaxed": 6.6}, "range_in_decades": 0.8, "H's_rate_over_D's": 3.4}, "400 °C": {"prefactor_THz": 85.0, "log10_of_the_rate_per_second": {"r²SCAN": 8.2, "HSE06": 8.0, "DD-PBE0": 7.9, "HISS": 7.6, "HSE06, relaxed": 8.0}, "range_in_decades": 0.6, "H's_rate_over_D's": 2.5}}}, {"hop": "the proton moves to another O", "saddles_on_the_way": 2, "H_moves_Å": [1.53], "film's_change": {"furthest_move": "O by 0.65 Å", "move_over_0.5_Å": "2 O and 1 In", "bonds_broken": "3 In–O", "bonds_made": "2 In–O"}, "saddle": {"its_unstable_mode_moves_most": "H", "hydrogen": [{"nearest_O_Å": 1.186, "next_O_Å": 1.3, "between_those_O_Å": 2.43, "nearest_O's_metals": "In at 2.14 Å (6 O), In at 2.14 Å (6 O), In at 2.21 Å (6 O)", "Bader_charge_e": 0.57}], "atoms_within_3.5_Å_of_the_moving_H_xyz": "H 0.00 0.00 0.00; O -0.51 -0.27 1.04; O 0.11 0.02 -1.30; In -1.81 -0.90 -0.63; In 1.50 -1.58 -1.04; In -0.87 1.79 1.45; O 0.35 2.53 -0.17; O -0.35 -2.50 -0.58; O -2.27 1.22 -0.31; In -0.78 1.96 -1.78; In 0.80 -1.12 2.50; O 2.25 -1.67 1.07; O 0.97 1.11 2.64", "imaginary_wavenumber_cm⁻¹": 1017}, "end": {"hydrogen_is": "a hydroxyl", "hydrogen": [{"nearest_O_Å": 0.974, "next_O_Å": 2.32, "between_those_O_Å": 2.98, "nearest_O's_metals": "In at 2.18 Å (6 O), In at 2.19 Å (6 O), In at 2.22 Å (6 O)", "Bader_charge_e": 0.56}]}, "end_over_the_start_eV": {"r²SCAN": 1.0, "HSE06": 0.93, "DD-PBE0": 0.92, "HISS": 0.89, "HSE06, relaxed": 0.93}, "barrier_eV": {"r²SCAN": 1.27, "HSE06": 1.19, "DD-PBE0": 1.2, "HISS": 1.21, "HSE06, relaxed": 1.2}, "barrier's_range_across_methods": {"eV": 0.08, "percent_of_their_mean": 6}, "zero-point_change_eV": -0.08, "rates": {"100 °C": {"prefactor_THz": 73.0, "log10_of_the_rate_per_second": {"r²SCAN": -3.2, "HSE06": -2.2, "DD-PBE0": -2.3, "HISS": -2.5, "HSE06, relaxed": -2.3}, "range_in_decades": 1.0, "H's_rate_over_D's": 4.5}, "250 °C": {"prefactor_THz": 25.0, "log10_of_the_rate_per_second": {"r²SCAN": 1.2, "HSE06": 1.9, "DD-PBE0": 1.9, "HISS": 1.8, "HSE06, relaxed": 1.9}, "range_in_decades": 0.7, "H's_rate_over_D's": 2.8}, "400 °C": {"prefactor_THz": 15.0, "log10_of_the_rate_per_second": {"r²SCAN": 3.7, "HSE06": 4.3, "DD-PBE0": 4.2, "HISS": 4.1, "HSE06, relaxed": 4.2}, "range_in_decades": 0.6, "H's_rate_over_D's": 2.2}}}]}, {"charge": "−1", "start": {"hydrogen_is": "H on metal", "hydrogen": [{"nearest_O_Å": 2.622, "its_metals": "In at 1.77 Å (4 O)", "Bader_charge_e": -0.42}]}, "search": "22 relaxations at neighbouring places, 11 NEBs and 18 saddles", "ionising": "It can give electrons to the conduction band, as it becomes a hydroxyl. In r²SCAN the lowest such way found has its top 0.95 eV over the start. That is only an upper bound, and has no rate, since the band lies well over its true edge at this k-point.", "hops": [{"hop": "H moves among the metals", "saddles_on_the_way": 1, "H_moves_Å": [1.84], "film's_change": {"furthest_move": "O by 1.06 Å", "move_over_0.5_Å": "4 O", "bonds_broken": "4 In–O", "bonds_made": "3 In–O"}, "saddle": {"its_unstable_mode_moves_most": "H", "hydrogen": [{"nearest_O_Å": 2.454, "its_metals": "In at 1.99 Å (5 O), In at 2.13 Å (4 O)", "Bader_charge_e": -0.46}], "atoms_within_3.5_Å_of_the_moving_H_xyz": "H 0.00 0.00 0.00; In -0.44 -1.80 -0.73; In 0.41 2.05 -0.40; O -1.59 1.85 0.26; O 1.67 -1.60 -1.03; O 1.23 0.91 -2.12; In 2.12 -1.22 1.16; O 0.38 -2.31 1.44; O -2.17 -0.71 -1.63; Si 2.31 -0.20 -1.61; O 1.73 0.57 2.20; O -0.85 0.35 2.99; O 3.12 0.21 -0.25; Si 0.48 1.28 2.98; In -2.74 1.36 -1.34; O -2.76 -1.12 1.80; In -2.74 1.01 1.89", "imaginary_wavenumber_cm⁻¹": 129}, "end": {"hydrogen_is": "H on metal", "hydrogen": [{"nearest_O_Å": 2.439, "its_metals": "In at 1.75 Å (4 O)", "Bader_charge_e": -0.41}]}, "end_over_the_start_eV": {"r²SCAN": 0.33, "HSE06": 0.3, "DD-PBE0": 0.27, "HISS": 0.16, "HSE06, relaxed": 0.3}, "barrier_eV": {"r²SCAN": 0.51, "HSE06": 0.55, "DD-PBE0": 0.55, "HISS": 0.59, "HSE06, relaxed": 0.55}, "barrier's_range_across_methods": {"eV": 0.08, "percent_of_their_mean": 14}, "zero-point_change_eV": -0.03, "rates": {"100 °C": {"prefactor_THz": 4.9, "log10_of_the_rate_per_second": {"r²SCAN": 5.8, "HSE06": 5.3, "DD-PBE0": 5.2, "HISS": 4.8, "HSE06, relaxed": 5.3}, "range_in_decades": 1.0, "H's_rate_over_D's": 1.3}, "250 °C": {"prefactor_THz": 3.8, "log10_of_the_rate_per_second": {"r²SCAN": 7.7, "HSE06": 7.3, "DD-PBE0": 7.3, "HISS": 6.9, "HSE06, relaxed": 7.3}, "range_in_decades": 0.7, "H's_rate_over_D's": 1.2}, "400 °C": {"prefactor_THz": 3.4, "log10_of_the_rate_per_second": {"r²SCAN": 8.7, "HSE06": 8.4, "DD-PBE0": 8.4, "HISS": 8.1, "HSE06, relaxed": 8.4}, "range_in_decades": 0.6, "H's_rate_over_D's": 1.1}}}]}], "note_on_the_runs": "A run of rough relaxations has up to four, with the time of all and the steps of the longest.", "run_times": ["rough r²SCAN relaxations of a search, in our DFT code, 12 runs (156 atoms): 115 to 980 s each on 4 vCPUs (AMD EPYC, Intel Xeon).", "rough r²SCAN bands, with their saddles and descents, in our DFT code, 63 runs (156 atoms): 290 to 2,816 s each on 4 vCPUs (AMD EPYC, Intel Xeon).", "r²SCAN saddle search and single point, in our DFT code, 5 runs (156 atoms): 235 to 811 s each on 8 vCPUs (AMD EPYC, Intel Xeon).", "single points in HSE06, DD-PBE0, HISS, with the search for lower states, in our DFT code, 8 runs (156 atoms): 36 to 56 s each on one H100.", "HSE06 saddle search and single point, in our DFT code, 4 runs (156 atoms): 27 to 36 s each on one H100.", "r²SCAN relaxation and single point, in our DFT code, 4 runs (156 atoms): 212 to 504 s each on 8 vCPUs (AMD EPYC, Intel Xeon).", "HSE06 relaxation and single point, in our DFT code, 4 runs (156 atoms): 21 to 32 s each on one H100.", "the whole cell's rough r²SCAN force constants, by finite differences, in our DFT code, 7 runs (156 atoms): 139 to 177 s each on one H100.", "single points in r²SCAN, HSE06, DD-PBE0, HISS, with the search for lower states, in our DFT code, 2 runs (156 atoms): 46 to 53 s each on one H100."]}